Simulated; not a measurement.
{"formula": "CaAl2Se4", "space_group": "Cccm", "property": "band gap under pressure", "method": {"name": "r²SCAN+rVV10, from cells of slightly less and more volume with the shape and atoms relaxed, at 0 K", "program": "dft", "known_error": "In our tests of r²SCAN on nine mostly stiff crystals without moments, the gap's dE/d ln V was on average 1.0 eV from the measured one and its dE/dP 7 meV per GPa, though a soft crystal's error per GPa can be many times that."}, "notes": ["The remaining notes are on the crystal's structure and ground state.", "The gap in r²SCAN+rVV10 is typically 20 to 30% too narrow, by our tests."], "caution": "The crystal's structure or ground state is in some doubt; see the notes after the results.", "structure": {"cell": {"a": 6.209, "b": 10.594, "c": 10.605}, "sites": [["Ca", "4a", 0, 0, 0.25], ["Al", "8l", 0.0013, 0.2613, 0], ["Se", "8k", 0.25, 0.25, 0.1724], ["Se", "8l", 0.2327, 0.9215, 0]], "relaxed_in": "r²SCAN+rVV10", "starting_structure": "a calculated one from the Materials Project"}, "values": {"gap_slope_with_pressure_meV_per_GPa": -35.7, "gap_slope_with_log_volume_eV": 1.39, "least_direct_gap_slope_with_log_volume_eV": 1.34, "hydrostatic_bulk_modulus_GPa": 38.8}, "ground_state": {"method": "r²SCAN+rVV10", "program": "dft", "energy_above_hull_meV_per_atom": 6, "band_gap_eV": 3.48, "magnetic_order": "none"}, "notes_on_the_results": {"notes": ["With 2% less and more volume (steps of 0.02 in ln V), and the shape and atoms relaxed, the pressure changes by +0.81 and −0.74 GPa, which is a bulk modulus of 38.8 GPa. Each 1% of volume changes a by 0.18%, b by 0.43% and c by 0.39%.", "The r²SCAN+rVV10 gap changes by −30 meV when squeezed and by +25 meV when stretched, so dE/d ln V is 1.39 eV and dE/dP is −35.7 meV per GPa.", "The least direct gap changes by −29 meV when squeezed and by +25 meV when stretched, so its dE/d ln V is 1.34 eV and its dE/dP is −34.6 meV per GPa.", "The remaining notes are on the crystal's structure and ground state.", "The crystal lies 6 meV per atom above another structure of this formula, one from OQMD in space group Fddd."]}, "run_times": {"this_property": ["r²SCAN+rVV10 relaxation in a fixed cell, 6 runs (14 atoms, 108 k-points): from 7 s (1 step) to 23 s (4 steps) on 16 vCPUs (AMD EPYC), summing to 93 s.", "r²SCAN+rVV10 single point with band energies, 3 runs (14 atoms, 32 k-points, bands at 26 k-points): 6 to 7 s each on 16 vCPUs (AMD EPYC), summing to 19 s.", "Together these used 30 vCPU-minutes."]}}